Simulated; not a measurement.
{"formula": "K3RuH7", "space_group": "Fmm2", "property": "electric field gradients and quadrupole couplings", "method": {"name": "r²SCAN", "program": "dft", "known_error": "In our tests on 74 crystals, 83 quadrupole couplings of various elements lay typically 10% from the measured ones, and within 25% four times in five, though small ones can be far off."}, "notes": ["The gradients are for atoms at rest. Vzz is the tensor's principal value of largest size. A coupling is the size of eQVzz/h, for the isotope's tabulated quadrupole moment Q (Stone, IAEA, INDC(NDS)-0833, 2021). A site's number counts its element's sites in the structure's order.", "Our tests had no ²H.", "The remaining notes are on the crystal's structure and ground state.", "The gap in r²SCAN is typically 20 to 30% too narrow, by our tests."], "structure": {"cell": {"a": 8.333, "b": 8.812, "c": 8.164}, "sites": [["K", "4a", 0, 0, 0], ["K", "8b", 0.25, 0.25, 0.2373], ["Ru", "4a", 0, 0, 0.4822], ["H", "4a", 0, 0, 0.6872], ["H", "8c", 0, 0.1955, 0.4827], ["H", "8d", 0.1111, 0, 0.3171], ["H", "8d", 0.1918, 0, 0.5375]], "relaxed_in": "r²SCAN", "starting_structure": "a calculated one from the Alexandria database"}, "values": {"sites": {"K1": {"Vzz_1e21_V_per_m2": -0.6, "asymmetry": 0.61, "Vzz_axis": "along c (towards a neighbouring H)", "isotope": "39K", "quadrupole_coupling_size_MHz": 0.869, "highest_NQR_line_MHz": 0.461}, "K2": {"Vzz_1e21_V_per_m2": -0.89, "asymmetry": 0.23, "Vzz_axis": "at 17° to the line to its nearest atom, an H", "isotope": "39K", "quadrupole_coupling_size_MHz": 1.3, "highest_NQR_line_MHz": 0.653}, "Ru": {"Vzz_1e21_V_per_m2": -9.6, "asymmetry": 0.07, "isotope": "101Ru", "quadrupole_coupling_size_MHz": 107, "highest_NQR_line_MHz": 32.0}, "H1": {"Vzz_1e21_V_per_m2": 1.24, "asymmetry": 0.08, "isotope": "2H", "quadrupole_coupling_size_MHz": 0.086, "highest_NQR_line_MHz": 0.066}, "H2": {"Vzz_1e21_V_per_m2": 1.01, "asymmetry": 0.01, "isotope": "2H", "quadrupole_coupling_size_MHz": 0.07, "highest_NQR_line_MHz": 0.053}, "H3": {"Vzz_1e21_V_per_m2": 1.29, "asymmetry": 0.01, "isotope": "2H", "quadrupole_coupling_size_MHz": 0.089, "highest_NQR_line_MHz": 0.067}, "H4": {"Vzz_1e21_V_per_m2": 1.26, "asymmetry": 0.05, "isotope": "2H", "quadrupole_coupling_size_MHz": 0.087, "highest_NQR_line_MHz": 0.066}}}, "ground_state": {"method": "r²SCAN", "program": "dft", "energy_above_hull_meV_per_atom": 7, "magnetic_order": "none"}, "notes_on_the_results": {"notes": ["The remaining notes are on the crystal's structure and ground state.", "The crystal lies 7 meV per atom above another structure of this formula, one built by analogy with a form of Na₃RuH₇, in space group P4_2/mnm."]}, "run_times": {"this_property": ["r²SCAN single point with electric field gradients (11 atoms, 245 k-points): 13 s on 4 vCPUs (Intel Xeon)."]}}